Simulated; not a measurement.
{"material": "amorphous SiO₂/largely crystalline HfO₂ with an oxide layer of 75% Rb and 25% Y", "family": "dipole layers between amorphous silica and largely crystalline hafnia", "design": {"dopant": "Rb", "codopant": "Y", "share": 25}, "added_cations_1e14_per_cm2": {"Rb": 5.44, "Y": 1.81}, "method": "Learned potentials made this structure. NEP89 quenched the two films, and PET-MAD relaxed them, and then, with every mass set to 25 u, melted the middle of the stack at 5000 K, held it at 3200 K for 4.5 ps, cooled it to 1400 K in 9 ps and then to 100 K, and relaxed it. r²SCAN at 500 eV (PAW, Γ point, dipole correction) then relaxed it for up to 12 steps, towards 0.12 eV/Å. Atoms tagged 0 stayed where the potentials put them, and those tagged 2 moved as one body. The undoped stacks' and crystalline oxides' values were calculated beforehand in the DFT code, with the same PAW files. A threshold shift is the vacuum step of a blank, which is the same stack with a layer of HfO₂, less this stack's.", "check_against_measurements": "This method missed its check: for six elements, differences between mean shifts were 0.32 V off, where 0.25 was allowed and predicting no change gives 0.44. That supports a large change's direction, and not its size. The other quantities are unchecked. No measured shift was compared for Rb. Measured with Y alone, in other stacks: −0.14 V for 0.1 nm of its oxide, and −0.22 V for 0.7 nm (Zheng et al., IEEE Transactions on Electron Devices, 2022).", "limits": "There is no silicon channel, gate metal or fixed charge, and the layer was put at the interface by hand. The potentials have no explicit long-range electrostatics. PET-MAD's energies favour large dipoles more than r²SCAN's do, so it probably exaggerates differences between layers. The slab's free faces can set its gap. The melt's height is fixed by an assumed volume for each oxide, which the added thickness mostly repeats.", "note": "This is one small glass. Its step scatters from glass to glass by 0.6 to 1.2 V, depending on the layer, so only the mean of many is a prediction. A state's shares are as the DFT code divides it among the atoms, and another division would give other shares.", "zero_of_the_shifts": "The blank only adds HfO₂ to HfO₂, which should shift nothing, yet its vacuum step lies 0.26 ± 0.05 V from that of the stack with no layer, for an unknown cause. So the zero of these shifts is unsure by about that much, and those from the blank were mostly more negative than the measured ones.", "threshold_shift_of_all_cells_V": {"mean": -1.668, "standard_error": 0.107, "cells": 122, "mean_from_the_stack_with_no_layer": -1.406}, "r2SCAN": {"vacuum_step_hafnia_less_silica_eV": -0.367, "slab_gap_eV": 3.842, "highest_filled_state_shares": {"Si": 0.01, "O": 0.92, "Hf": 0.06, "Rb": 0.01, "Y": 0.0}, "lowest_empty_state_shares": {"Si": 0.19, "O": 0.6, "Hf": 0.01, "Rb": 0.2, "Y": 0.01}, "threshold_shift_V": -1.106, "largest_force_left_eV_per_angstrom": 0.353, "dopants": {"Rb": {"effective_coordination_number": 4.81, "oxygen_bond_angstrom": 2.939, "share_of_its_oxygens_on_Si": 0.68, "share_of_its_oxygens_on_Hf": 0.45}, "Y": {"effective_coordination_number": 4.94, "oxygen_bond_angstrom": 2.213, "share_of_its_oxygens_on_Si": 0.6, "share_of_its_oxygens_on_Hf": 0.5}}, "Si_O_Si_bridges": 42, "oxygens_on_one_Si": 12, "O_O_bonds": 0}, "structure_from_the_learned_potentials": {"cell_angstrom": [10.5, 10.5, 29.0], "elements": "Si Si O O O O O Si O O Si O O O Si O O O Si O O Si Si O O O O Si O O O O Si O Si O Si O Si O O O O O Si O Si Si Si O O Si Si O O O O O O Si O O O O O Si O Si Si O Si O O O O Hf O Hf Hf Hf O O O O O O Hf Hf Hf O O O Hf Hf Hf O O O O O Hf O O O O Hf Hf O O Hf O Hf O O O Hf Hf O O O Hf Hf O O Hf O Hf Hf O Hf O Hf O O O O O O O O O O O O Rb O O O Rb Rb Rb Y Rb O Rb O O Y", "tags": "00011101010000001100100100011011000111101101111110000000010110110001011022212212211211211212211211212222111122221212121212111122212211111111222211111111111111", "positions_angstrom": [[7.484, 8.54, 6.191], [7.099, 0.85, 6.18], [1.597, 6.34, 5.849], [4.604, 0.086, 14.841], [3.53, 1.938, 13.27], [1.669, 1.081, 10.01], [4.735, 9.194, 8.858], [9.526, 5.378, 16.073], [6.748, 2.186, 5.313], [10.479, 6.736, 15.821], [2.865, 2.581, 6.316], [6.34, 3.605, 7.424], [8.898, 7.745, 6.238], [1.711, 3.65, 5.879], [1.023, 4.974, 6.49], [5.766, 0.5, 7.08], [2.052, 4.6, 12.737], [2.701, 3.479, 10.332], [5.43, 6.338, 5.955], [4.28, 2.982, 5.676], [5.927, 2.507, 11.233], [6.027, 9.98, 8.33], [9.657, 0.68, 8.01], [8.24, 2.854, 10.537], [5.428, 6.012, 7.57], [2.886, 7.628, 7.806], [1.308, 4.886, 8.092], [1.589, 4.202, 11.286], [1.206, 5.689, 10.53], [9.919, 5.189, 6.299], [6.508, 0.263, 9.699], [9.627, 4.676, 9.401], [6.574, 5.019, 8.207], [10.076, 2.051, 8.804], [5.82, 3.424, 5.883], [4.17, 1.249, 9.867], [5.486, 1.034, 10.769], [8.0, 5.935, 16.166], [3.748, 0.365, 16.224], [6.456, 7.503, 5.525], [2.914, 9.786, 12.972], [7.158, 4.579, 12.345], [7.07, 8.876, 7.739], [0.522, 9.836, 14.294], [4.023, 0.466, 13.28], [6.434, 4.752, 9.784], [6.942, 3.761, 11.032], [1.374, 9.216, 13.087], [0.977, 10.112, 10.203], [3.097, 2.569, 7.916], [2.08, 8.963, 5.72], [1.762, 10.338, 6.55], [2.645, 7.499, 6.201], [8.332, 1.097, 7.2], [2.472, 10.2, 7.994], [7.482, 9.965, 5.38], [10.321, 6.966, 8.249], [1.475, 7.605, 13.25], [4.007, 6.961, 5.512], [0.382, 5.673, 9.134], [2.189, 8.911, 10.028], [2.395, 1.121, 5.795], [10.106, 10.099, 9.24], [0.252, 3.242, 11.198], [0.201, 0.15, 6.88], [9.241, 6.435, 7.128], [7.943, 5.784, 7.82], [9.693, 3.143, 9.946], [3.154, 8.936, 8.728], [0.548, 9.748, 11.717], [2.857, 2.089, 9.489], [5.884, 4.93, 5.227], [5.654, 4.221, 21.756], [5.657, 7.721, 21.75], [8.182, 0.727, 21.951], [0.172, 7.672, 19.638], [8.179, 7.726, 21.948], [4.398, 0.721, 23.334], [5.614, 0.66, 19.614], [9.648, 4.223, 23.346], [2.928, 7.718, 21.941], [4.306, 9.508, 19.947], [4.291, 5.923, 19.783], [0.407, 0.734, 21.752], [1.591, 4.205, 18.037], [1.526, 5.991, 19.959], [4.399, 4.219, 23.339], [7.974, 2.581, 17.965], [2.878, 9.378, 18.494], [5.688, 2.473, 23.714], [9.695, 2.405, 19.114], [0.404, 4.221, 21.763], [9.648, 7.724, 23.334], [7.998, 6.056, 18.355], [0.22, 4.294, 19.52], [3.248, 2.467, 23.768], [1.547, 9.419, 20.142], [4.302, 2.278, 19.584], [0.44, 9.476, 23.697], [3.245, 1.908, 16.37], [1.816, 9.472, 22.229], [0.406, 7.72, 21.752], [2.932, 0.724, 21.943], [3.249, 9.469, 23.755], [9.475, 5.884, 19.875], [0.35, 0.799, 19.705], [5.427, 4.176, 19.622], [6.851, 4.272, 18.179], [8.498, 5.979, 23.767], [9.651, 0.725, 23.337], [5.659, 0.731, 21.754], [1.812, 2.471, 22.242], [1.464, 7.86, 18.075], [5.687, 9.472, 23.701], [1.556, 2.592, 20.116], [7.064, 5.974, 22.239], [2.816, 2.599, 18.264], [8.179, 4.224, 21.96], [4.117, 4.211, 17.988], [3.249, 5.974, 23.765], [5.394, 7.695, 19.658], [7.066, 9.476, 22.238], [1.747, 0.737, 18.306], [9.023, 9.88, 16.619], [8.081, 9.378, 18.231], [8.017, 2.558, 16.13], [4.397, 7.718, 23.329], [1.812, 5.968, 22.242], [8.501, 9.474, 23.766], [2.926, 5.934, 18.109], [0.438, 5.976, 23.713], [7.064, 2.475, 22.244], [4.523, 0.106, 17.666], [9.557, 4.7, 17.634], [6.837, 9.434, 20.1], [9.606, 9.726, 19.525], [6.784, 6.01, 20.084], [6.739, 7.747, 18.079], [6.776, 2.474, 20.114], [9.298, 7.66, 18.139], [8.5, 2.474, 23.773], [5.688, 5.972, 23.706], [0.44, 2.471, 23.716], [2.928, 4.22, 21.956], [8.388, 2.056, 13.614], [2.592, 9.704, 16.361], [5.229, 0.159, 12.129], [7.11, 0.738, 18.208], [3.849, 6.634, 11.278], [5.335, 3.63, 15.227], [8.84, 6.513, 13.017], [0.334, 8.853, 16.222], [1.164, 2.134, 14.481], [4.023, 7.722, 18.099], [5.308, 7.758, 15.677], [10.18, 4.492, 14.887], [2.995, 5.963, 16.102], [1.56, 5.82, 14.53]]}, "structure_after_r2SCAN": {"cell_angstrom": [10.5, 10.5, 29.0], "elements": "Si Si O O O O O Si O O Si O O O Si O O O Si O O Si Si O O O O Si O O O O Si O Si O Si O Si O O O O O Si O Si Si Si O O Si Si O O O O O O Si O O O O O Si O Si Si O Si O O O O Hf O Hf Hf Hf O O O O O O Hf Hf Hf O O O Hf Hf Hf O O O O O Hf O O O O Hf Hf O O Hf O Hf O O O Hf Hf O O O Hf Hf O O Hf O Hf Hf O Hf O Hf O O O O O O O O O O O O Rb O O O Rb Rb Rb Y Rb O Rb O O Y", "tags": "00011101010000001100100100011011000111101101111110000000010110110001011022212212211211211212211211212222111122221212121212111122212211111111222211111111111111", "positions_angstrom": [[7.484, 8.54, 6.191], [7.099, 0.85, 6.18], [1.597, 6.34, 5.849], [4.488, 0.564, 14.578], [2.992, 1.73, 12.658], [1.688, 1.116, 9.936], [4.735, 9.194, 8.858], [9.463, 5.698, 15.838], [6.748, 2.186, 5.313], [10.522, 6.971, 15.738], [2.865, 2.581, 6.316], [6.34, 3.605, 7.424], [8.898, 7.745, 6.238], [1.711, 3.65, 5.879], [1.023, 4.974, 6.49], [5.766, 0.5, 7.08], [2.135, 4.682, 12.704], [2.767, 3.534, 10.289], [5.43, 6.338, 5.955], [4.28, 2.982, 5.676], [5.962, 2.472, 11.247], [6.027, 9.98, 8.33], [9.657, 0.68, 8.01], [8.287, 2.907, 10.62], [5.428, 6.012, 7.57], [2.886, 7.628, 7.806], [1.308, 4.886, 8.092], [1.671, 4.232, 11.268], [1.229, 5.716, 10.514], [9.919, 5.189, 6.299], [6.537, 0.244, 9.693], [9.635, 4.687, 9.405], [6.574, 5.019, 8.207], [10.076, 2.051, 8.804], [5.82, 3.424, 5.883], [4.224, 1.282, 9.768], [5.489, 1.039, 10.719], [7.971, 6.342, 15.892], [3.606, 0.909, 15.938], [6.456, 7.503, 5.525], [2.958, 9.548, 12.977], [7.008, 4.666, 12.342], [7.07, 8.876, 7.739], [0.474, 9.888, 14.136], [3.803, 0.474, 13.028], [6.461, 4.712, 9.77], [6.937, 3.767, 11.068], [1.325, 9.203, 12.98], [0.996, 10.161, 10.147], [3.097, 2.569, 7.916], [2.08, 8.963, 5.72], [1.762, 10.338, 6.55], [2.645, 7.499, 6.201], [8.332, 1.097, 7.2], [2.472, 10.2, 7.994], [7.482, 9.965, 5.38], [10.321, 6.966, 8.249], [1.296, 7.588, 13.019], [4.007, 6.961, 5.512], [0.393, 5.675, 9.134], [2.189, 8.933, 10.02], [2.395, 1.121, 5.795], [10.102, 10.1, 9.222], [0.33, 3.277, 11.166], [0.201, 0.15, 6.88], [9.241, 6.435, 7.128], [7.943, 5.784, 7.82], [9.72, 3.153, 9.966], [3.154, 8.936, 8.728], [0.558, 9.845, 11.649], [2.889, 2.126, 9.488], [5.884, 4.93, 5.227], [5.62, 4.732, 21.469], [5.622, 8.233, 21.463], [8.147, 1.239, 21.663], [0.144, 8.146, 19.38], [8.144, 8.237, 21.66], [4.363, 1.232, 23.046], [5.567, 1.184, 19.322], [9.613, 4.735, 23.058], [2.893, 8.229, 21.654], [4.28, 10.042, 19.638], [4.263, 6.441, 19.506], [0.373, 1.245, 21.465], [1.533, 4.718, 17.728], [1.493, 6.481, 19.693], [4.365, 4.73, 23.052], [7.946, 3.11, 17.728], [2.834, 9.898, 18.211], [5.653, 2.984, 23.426], [9.656, 2.874, 18.88], [0.369, 4.733, 21.475], [9.613, 8.236, 23.047], [7.955, 6.541, 18.08], [0.194, 4.763, 19.245], [3.214, 2.978, 23.481], [1.516, 9.922, 19.856], [4.264, 2.789, 19.288], [0.405, 9.987, 23.409], [3.095, 2.452, 16.005], [1.782, 9.983, 21.942], [0.371, 8.231, 21.465], [2.897, 1.236, 21.656], [3.214, 9.98, 23.467], [9.448, 6.365, 19.576], [0.329, 1.301, 19.425], [5.374, 4.674, 19.341], [6.775, 4.78, 17.886], [8.464, 6.491, 23.48], [9.617, 1.237, 23.05], [5.624, 1.243, 21.467], [1.777, 2.983, 21.955], [1.449, 8.325, 17.838], [5.653, 9.984, 23.414], [1.538, 3.114, 19.818], [7.029, 6.485, 21.952], [2.778, 3.116, 17.948], [8.145, 4.736, 21.672], [4.068, 4.718, 17.722], [3.215, 6.486, 23.478], [5.368, 8.215, 19.372], [7.032, 9.987, 21.95], [1.719, 1.258, 18.031], [8.832, 10.234, 16.224], [8.013, 9.872, 17.948], [7.964, 2.989, 15.892], [4.362, 8.23, 23.042], [1.777, 6.48, 21.954], [8.466, 9.986, 23.478], [2.902, 6.453, 17.869], [0.404, 6.487, 23.426], [7.029, 2.987, 21.957], [4.43, 0.712, 17.364], [9.432, 5.039, 17.407], [6.805, 9.929, 19.808], [9.597, 10.246, 19.148], [6.759, 6.526, 19.794], [6.702, 8.236, 17.778], [6.745, 2.991, 19.812], [9.266, 8.152, 17.873], [8.465, 2.985, 23.486], [5.653, 6.484, 23.418], [0.405, 2.982, 23.429], [2.894, 4.732, 21.669], [7.65, 1.029, 14.116], [2.5, 10.212, 16.111], [5.138, 0.136, 12.035], [7.071, 1.231, 17.927], [3.75, 6.914, 11.516], [5.731, 4.381, 14.983], [9.051, 6.392, 12.462], [0.178, 9.117, 16.079], [0.709, 2.25, 14.113], [3.995, 8.249, 17.825], [5.158, 8.259, 15.376], [10.103, 4.794, 14.673], [3.036, 6.473, 15.87], [1.55, 5.953, 14.446]]}, "run_times": ["melt and quench of 2 cells with the learned potential PET-MAD, 64 runs (158 atoms): 3,027 to 5,849 s each on 4 vCPUs (AMD EPYC).", "r²SCAN relaxation, 123 runs (158 atoms): 144 to 1,060 s each on 16 vCPUs (AMD EPYC, Intel Xeon).", "HSE06 single point, 4 runs (158 atoms): 428 to 952 s each on 16 vCPUs (AMD EPYC, Intel Xeon)."]}